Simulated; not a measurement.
{"formula": "CaIn2SnBr6", "space_group": "R3", "property": "spin–orbit splittings at the band edges", "method": {"name": "r²SCAN with spin–orbit coupling", "program": "dft", "known_error": "In our tests on 11 semiconductors with no atom heavier than tellurium, r²SCAN's split-off energies were typically 5% under the measured ones (in Carrier and Wei, arXiv:cond-mat/0403409), while its gaps are usually too narrow, and its spin splittings have had only one test against measurement (Sakano et al., arXiv:1205.3005)."}, "notes": ["The bands, and so the gap, were made self-consistent with spin–orbit coupling, with no atom moved.", "Coordinates of k are in the reciprocal axes of the conventional cell.", "The remaining notes are on the crystal's structure and ground state.", "The gap of a halide in r²SCAN+rVV10 is typically 25 to 35% too narrow, by our tests."], "structure": {"cell": {"a": 7.993, "c": 18.933}, "sites": [["Ca", "3a", 0, 0, 0], ["In", "3a", 0, 0, 0.2225], ["In", "3a", 0, 0, 0.7217], ["Sn", "3a", 0, 0, 0.4995], ["Br", "9b", 0.0137, 0.5991, 0.2609], ["Br", "9b", 0.0304, 0.4143, 0.7621]], "relaxed_in": "r²SCAN+rVV10", "starting_structure": "a calculated one from the Alexandria database"}, "values": {"r²SCAN_gap_without_the_coupling_eV": 3.03, "r²SCAN_gap_with_the_coupling_eV": 2.97, "valence_top_at": "near k = (0.02, −0.01, 1.5)", "conduction_bottom_at": "near k = (0.02, −0.01, 1.5)", "valence_spin_splitting_meV": 3, "valence_spin_splitting_coefficient_α_eV_Å": 0.09, "conduction_spin_splitting_meV": 4, "conduction_spin_splitting_coefficient_α_eV_Å": 0.11}, "ground_state": {"method": "r²SCAN+rVV10", "program": "dft", "energy_above_hull_meV_per_atom": 60, "magnetic_order": "none"}, "notes_on_the_results": {"notes": ["Without the coupling, neither edge is a threefold level that lies clear of the other bands, so no split-off energy is given.", "Spins at the valence edge: the band's two branches lie 3.1 meV apart. The edge lies 0.016 Å⁻¹ from the zone-boundary point k = (0, 0, 1.5), where time reversal makes them meet, and under 1 meV higher than the band there. Near that point they part by 2αk, with a linear coefficient α of 0.09 eV Å across [0 0 1] and under 0.05 along it. The spins point towards the point or away from it, in a radial pattern, one way where k lies along [0 0 1] and the other way where it lies across that. Their component along any one axis makes up at most 48% of their squared length, with each direction of k weighted by its splitting squared. Rashba's pattern makes up 14% of the spins' squared length, with the same weights.", "Spins at the conduction edge: the band's two branches lie 3.5 meV apart. The edge lies 0.016 Å⁻¹ from the zone-boundary point k = (0, 0, 1.5), where time reversal makes them meet, and 1.1 meV lower than the band there. Near that point they part by 2αk, with a linear coefficient α of 0.11 eV Å across [0 0 1] and next to nothing along it. The spins point towards the point or away from it, in a radial pattern, one way where k lies along [0 0 1] and the other way where it lies across that. Their component along any one axis makes up at most 49% of their squared length, with each direction of k weighted by its splitting squared. Rashba's pattern makes up 12% of the spins' squared length, with the same weights."]}, "run_times": {"this_property": ["r²SCAN single point, 2 runs (10 atoms): 10 s (3×3×3 k-mesh) and 18 s (5×5×5 k-mesh) on 4 vCPUs (Intel Xeon).", "r²SCAN single point with band energies, 2 runs (10 atoms, 3×3×3 k-mesh): 10 s (bands at 3 k-points) and 31 s (bands at 47 k-points) on 4 vCPUs (Intel Xeon).", "r²SCAN+SOC single point with band energies (10 atoms, 3×3×3 k-mesh, with a search for the band edges over many further k-points): 17 s on 16 vCPUs (AMD EPYC).", "Together these used 9.1 vCPU-minutes."]}}